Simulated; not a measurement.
{"title": "Ligand's removal by a hydrogen atom, on α-cristobalite SiO₂(101) with 4.9 single silanols per nm²: first Hf(NEtMe)₄ binds at O–H and loses NEtMe as HNEtMe; and in this step an H atom takes the grafted group's NEtMe, as HNEtMe", "sort": "ligand's removal by a hydrogen atom", "process": "Steps of this sort occur in a plasma's half-cycle of atomic layer deposition. These molecules and this surface are one of many combinations that were calculated for comparison, and need not be a working process.", "equation": "O–Hf(NEtMe)₃* + H → O–Hf(NEtMe)₂* + HNEtMe", "notation": "A star marks what is bound to the surface. The atoms before a grafted atom count the surface's hydrogens that its ligands have taken, and it may be bonded to more. NEtMe is ethylmethylamido.", "surface": "α-cristobalite SiO₂(101) with 4.9 single silanols per nm², carrying the product of O–H* + Hf(NEtMe)₄ → O–Hf(NEtMe)₃* + HNEtMe. Its Hf atom is bonded to one O and one OH of the face's own", "molecules": ["Hf(NEtMe)₄, tetrakis(ethylmethylamido)hafnium (TEMAH)", "H, hydrogen atom", "HNEtMe, ethylmethylamine"], "series": [{"series": "on α-cristobalite SiO₂(101) with 4.9 single silanols per nm²: first M(NEtMe)₄ binds at O–H and loses NEtMe as HNEtMe; and in this step an H atom takes the grafted group's NEtMe, as HNEtMe", "what_changes": "the central atom M", "here": "Hf"}, {"series": "on α-cristobalite SiO₂(101) with 4.9 single silanols per nm²: first HfL₄ binds at O–H and loses L as HL; and in this step an H atom takes the grafted group's L, as HL", "what_changes": "the ligand L", "here": "NEtMe"}], "method": {"slab": "The slab was cut from the bulk crystal, with two sheets of tetrahedra. Its lowest layers are held at the bulk's places, and their cut bonds are capped with H. Its top was annealed with the learned potential PET-MAD-S 1.6, and r²SCAN+rVV10 then chose among several forms. The cell has r²SCAN+rVV10's own lattice constants. For this record DFT relaxed all but the 40 held atoms of the slab's 148 (HfSi₃₂C₉H₃₉N₃O₆₄), in a periodic cell of 12.86 by 12.86 Å at 99° (1.63 nm²) that is 25 Å high.", "dft": "Plane-wave PAW DFT in our DFT code, with a cutoff of 540 eV (around which the plane waves fade out), the Γ point alone, Gaussian smearing of 0.01 eV and a dipole correction. Each gas is one molecule in a box, at the same cutoff. Structures were converged on r²SCAN+rVV10's own forces, to 0.03 eV/Å unless a doubt says otherwise, by our optimiser, in which a learned potential only chooses the next point. Each energy is then a single point with a search for lower electronic states, magnetic ones included. The values in HSE06-D3(BJ), rev-vdW-DF2, RPBE and ωB97M-V are such single points on r²SCAN+rVV10's structures, and not those methods' own minima or saddles. RPBE has no dispersion term, so can put a state that dispersion binds, as it does a large adsorbed molecule, far too high.", "search": "Paths were searched with the potential PET-MAD (PET-MAD-S 1.6, learned from r²SCAN without spin), with D3(BJ) added. From 3 choices of reacting atoms it relaxed 160 poses with the bonds half made, tried to climb from 11 of them to saddles, and drove the bonds from 52 other starts, and found 0 paths. A path, or another reaction altogether, may exist.", "zero_point_terms": "They are harmonic, from the vibrations of 19 atoms at and around the reacting bonds, with all the others held. Each is for r²SCAN+rVV10's own states, and needn't suit a method whose value is between others.", "warnings": "The optimiser's points go through the program's interface for dynamics, which can warn of a trajectory's energy whenever the search jumps to an unrelated structure. A real change of electronic state at a given structure shows against its single point, and is then listed as a doubt."}, "known_errors": ["This sort of step hasn't been checked against measurements. Where 17 of our saddles' energies from the gas were set against experiments, mostly for small molecules on silicon and metals, r²SCAN+rVV10 was off by 0.38 eV on average (70% of their mean size), and too low in 16. On the same structures the error was 0.30 eV (55%) in rev-vdW-DF2, 0.28 eV (51%) in RPBE.", "In 97 random steps of this kind, searched with one potential, a second search with twice the tries found a path more than 0.1 eV lower, or one with no barrier, in 16, where barriers averaged 0.9 eV. Three slower ones hadn't ended, and neither search can find a mechanism that wasn't among its routes.", "On our structures, mostly of non-metals, VASP's single points repeated 133 of r²SCAN+rVV10's barriers to 0.008 eV on average (1% of their mean size), and 159 reaction energies to 0.012 eV (1%). A finer k-mesh moved such values by under 0.01 eV on average (under 1%), and by 0.17 eV at most.", "Energies are electronic ones, extrapolated to no smearing, with no zero-point, thermal or entropy terms and no spin–orbit coupling. They hold for this slab and coverage, and the slab's size wasn't varied for this case."], "reacting_bonds": {"where_the_product's_search_began": "at the ligand's N", "bonds_to_form": ["H149–N127"], "bonds_free_to_break_or_stay": ["Hf112–N127"]}, "outcome": "No path for this step was found, so the barrier is unknown. One search ended thus: “The search with the potential found no path.” The product is the lowest that a separate search with the potential found, relaxed by DFT.", "values": [{"quantity": "barrier", "definition": "No path was found.", "eV": null}, {"quantity": "reaction energy", "definition": "The energy of the products apart less that of the reactants apart. It's negative where the step releases energy.", "eV": {"r²SCAN+rVV10": 0.19, "HSE06-D3(BJ)": 0.2, "rev-vdW-DF2": 0.01, "RPBE": -0.86, "ωB97M-V": 0.32}, "agreement": "The slab's 4 methods with dispersion agree on the sign, and span 0.31 eV, or 163% of r²SCAN+rVV10's value. RPBE, without dispersion, has the opposite sign to r²SCAN+rVV10.", "zero_point_term_to_add_eV": {"r²SCAN+rVV10": 0.29}}], "states": {"about": "All of these are r²SCAN+rVV10's, unless a key names another method. An atom's number is its place in the cell, and a bonded neighbour is any atom within about 1.3 times the sum of the covalent radii, which at a saddle can be a mere contact. Stiff vibrations are the harmonic ones above 1300 cm⁻¹, of the atoms around the reacting bonds alone. Atoms' moments are Hirshfeld's. A slab's gap and edges are those of the whole thin slab at its k-points, surface states and underside included, so they aren't the material's own. Where a molecule has no bound empty level, its LUMO is a state of its box. The dipole is the whole cell's, and is positive where its positive end is on top.", "in_order": [{"state": "the surface before the step", "is": "a minimum", "lengths_Å": {"Hf112–N127": 2.03}, "bonded_neighbours_Å": {"Hf112": "O98 1.99, O104 2.53, N127 2.03, N139 2.04, N115 2.11", "N127": "C128 1.45, C126 1.46, Hf112 2.03"}, "bader_charges_e": {"Hf112": 2.52, "N127": -1.25}, "gap_eV": {"r²SCAN+rVV10": 3.57, "HSE06-D3(BJ)": 4.36}, "band_edges_from_the_vacuum_eV": {"r²SCAN+rVV10": {"highest_filled": -4.76, "lowest_empty": -1.2}, "HSE06-D3(BJ)": {"highest_filled": -5.38, "lowest_empty": -1.02}}, "dipole_e_Å": 0.29}, {"state": "the arriving gas", "is": "an atom of H", "bonded_neighbours_Å": {"H149": "none"}, "bader_charges_e": {"H149": 0.0}, "moments_muB": {"molecule": 1.0, "H149": 1.0}}, {"state": "the surface after the step", "is": "a minimum", "stiff_vibrations_per_cm": [3596], "bonded_neighbours_Å": {"Hf112": "O98 1.99, O104 2.33, N139 2.02, N115 2.08"}, "bader_charges_e": {"Hf112": 2.04}, "moments_muB": {"cell": 1.0, "Hf112": 0.69}, "gap_eV": {"r²SCAN+rVV10": 1.53, "HSE06-D3(BJ)": 1.94}, "band_edges_from_the_vacuum_eV": {"r²SCAN+rVV10": {"highest_filled": -2.89, "lowest_empty": -1.36}, "HSE06-D3(BJ)": {"highest_filled": -3.14, "lowest_empty": -1.2}}, "dipole_e_Å": 0.28}, {"state": "the leaving gas", "is": "a molecule of C₃H₉N", "lengths_Å": {"H149–N127": 1.01}, "bonded_neighbours_Å": {"N127": "H149 1.01, C128 1.45, C126 1.45", "H149": "N127 1.01"}, "bader_charges_e": {"N127": -1.03, "H149": 0.33}, "homo_lumo_gap_eV": {"r²SCAN+rVV10": 5.15, "HSE06-D3(BJ)": 5.6}}]}, "structures": {"about": "Positions in Å of the reacting groups and the atoms that hold them, with the vacuum along +z. The slab is periodic in its plane, so two bonded atoms may be printed a cell apart. The minima and saddles are r²SCAN+rVV10's.", "the surface before the step": "O98 1.57 11.29 13.78; O104 4.61 11.69 14.20; Hf112 2.44 11.77 15.51; N115 2.94 13.78 15.86; C125 -1.52 11.07 15.74; C126 -0.51 12.18 16.02; N127 0.74 11.72 16.61; C128 0.59 11.28 17.98; H129 -1.83 10.57 16.65; H130 -1.08 10.33 15.07; H131 -2.41 11.48 15.26; H132 -0.27 12.68 15.07; H133 -0.97 12.94 16.67; H134 1.55 10.96 18.38; H135 -0.11 10.45 18.09; H136 0.22 12.10 18.62; N139 3.55 10.45 16.59", "the surface after the step": "O98 1.58 11.31 13.81; O104 4.65 11.45 14.09; Hf112 2.73 11.92 15.32; N115 1.64 13.44 16.24; N139 3.44 10.76 16.81"}, "run_times": ["search for the lowest product with the learned potential PET-MAD and D3(BJ), 2 runs (149 to 161 atoms): 813 to 1,077 s each on 16 vCPUs (AMD EPYC).", "first guesses at the step's saddles with the learned potential PET-MAD and D3(BJ) (161 atoms): 890 s on 16 vCPUs (AMD EPYC).", "relaxations with a learned potential, and not DFT (148 atoms): 71 s on one shared H100.", "checks of the proposed structures with the learned potential PET-MAD and D3(BJ) (161 atoms): 67 s on 8 vCPUs (Intel Xeon).", "r²SCAN+rVV10 relaxation in our DFT code, with the learned potential PET-MAD choosing the steps, 14 runs (112 to 148 atoms): 32 to 1,113 s each on 16 vCPUs (AMD EPYC, Intel Xeon).", "r²SCAN+rVV10 single point in our DFT code, with a search for lower electronic states, 14 runs (112 to 148 atoms): 43 to 194 s each on 16 vCPUs (AMD EPYC, Intel Xeon).", "r²SCAN+rVV10 relaxation of a molecule in our DFT code, with the learned potential PET-MAD choosing the steps (49 atoms): 60 s on 16 vCPUs (AMD EPYC).", "r²SCAN+rVV10 single point of a molecule in our DFT code, with a search for lower electronic states (49 atoms): 68 s on 16 vCPUs (AMD EPYC).", "search for the step's paths with the learned potential PET-MAD and D3(BJ) (149 atoms): 7,262 s on 16 vCPUs (Intel Xeon).", "r²SCAN+rVV10 relaxation of a molecule in our DFT code, with the learned potential PET-MAD choosing the steps, 3 runs (1 to 13 atoms): 20 to 38 s each on 8 vCPUs (AMD EPYC).", "r²SCAN+rVV10 single point of a molecule in our DFT code, with a search for lower electronic states, 3 runs (1 to 13 atoms): 25 to 33 s each on 8 vCPUs (AMD EPYC).", "rev-vdW-DF2 single point of a molecule in our DFT code, with a search for lower electronic states, 2 runs (1 to 13 atoms): 15 to 17 s each on 8 vCPUs (AMD EPYC).", "RPBE single point of a molecule in our DFT code, with a search for lower electronic states, 2 runs (1 to 13 atoms): 9 to 10 s each on 8 vCPUs (AMD EPYC).", "HSE06-D3(BJ) single point of a molecule in our DFT code, with a search for lower electronic states, 2 runs (1 to 13 atoms): 9 to 19 s each on 8 vCPUs (AMD EPYC).", "ωB97M-V single point of a molecule in our DFT code, with a search for lower electronic states, 2 runs (1 to 13 atoms): 31 to 52 s each on 8 vCPUs (AMD EPYC).", "rev-vdW-DF2 single point in our DFT code, with a search for lower electronic states, 4 runs (136 to 148 atoms): 73 to 90 s each on 16 vCPUs (AMD EPYC, Intel Xeon).", "RPBE single point in our DFT code, with a search for lower electronic states, 4 runs (136 to 148 atoms): 48 to 84 s each on 16 vCPUs (AMD EPYC, Intel Xeon).", "HSE06-D3(BJ) single point in our DFT code, with a search for lower electronic states, 4 runs (136 to 148 atoms): 13 to 20 s each on one H200.", "ωB97M-V single point in our DFT code, with a search for lower electronic states, 4 runs (136 to 148 atoms): 34 to 43 s each on one H200.", "r²SCAN+rVV10 force constants by finite differences in our DFT code, 4 runs (136 to 148 atoms): 603 to 1,112 s each on 16 vCPUs (AMD EPYC).", "r²SCAN+rVV10 force constants by finite differences in our DFT code, 2 runs (1 to 13 atoms): 34 to 291 s each on 8 vCPUs (AMD EPYC).", "r²SCAN+rVV10 search for saddles and their ends in our DFT code, with the learned potential PET-MAD choosing the steps (149 atoms): 26,363 s on 16 vCPUs (AMD EPYC)."]}